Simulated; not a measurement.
{"formula": "BaBe2(AsO4)2", "space_group": "P-3m1", "property": "relaxed structure and formation energy", "method": {"name": "r²SCAN", "program": "dft", "known_error": "On oxides and halides in our tests, it missed measured formation enthalpies by 0.07 eV per atom and volumes by 1% on average. Its competing phases and elements may have used any of our builds. Put on one zero, their energies agreed within 0.13 meV per atom in nine of ten, but about one magnetic run in fifty ended in another state."}, "notes": ["A learned potential took the relaxation's first steps, and DFT finished it. No distortion of lower symmetry was looked for, except any that an order of spins or orbitals brings, so the crystal may be unstable against one.", "The hull is built from a list of measured and predicted phases of these elements, in the same method. Most of those were relaxed by a learned potential and then loosely by DFT, which in a few left the potential's cell as it was.", "A label such as O1 counts that element's sites, in the structure's order.", "The formation energy is relative to bcc Ba, hcp Be, black As (not its usual form) and O₂ molecules.", "Our list of phases has no other structure of this formula, so none was compared.", "The gap in r²SCAN is typically 20 to 30% too narrow, by our tests."], "structure": {"cell": {"a": 5.236, "c": 7.67}, "sites": [["Ba", "1a", 0, 0, 0], ["Be", "2d", "1/3", "2/3", 0.2886], ["As", "2d", "1/3", "2/3", 0.7076], ["O", "2d", "1/3", "2/3", 0.4938], ["O", "6i", 0.4971, 0.5029, 0.2018]], "relaxed_in": "r²SCAN", "before_relaxation": {"source": "a guess, made by putting other elements into another crystal's structure, and relaxing or resizing it with learned potentials", "space_group": "P-3m1", "cell": {"a": 5.231, "c": 7.698}, "sites": [["Ba", "1a", 0, 0, 0], ["Be", "2d", "1/3", "2/3", 0.2896], ["As", "2d", "1/3", "2/3", 0.7073], ["O", "2d", "1/3", "2/3", 0.4941], ["O", "6i", 0.497, 0.503, 0.2019]]}}, "values": {"formation_energy_eV_per_atom": -2.264, "energy_above_hull_meV_per_atom": 0, "cohesive_energy_eV_per_atom": 5.2, "band_gap_eV": 4.75, "gap_is_direct": true, "least_direct_gap_eV": 4.75, "density_g_per_cm3": 3.95, "volume_Å3_per_atom": 14.01, "magnetic_order": "none", "dimensions_of_bonding": 3, "is_polar": false, "nearest_neighbours_Å": {"Be–O": 1.57, "As–O": 1.64, "Ba–O": 3.04}, "neighbours": {"Ba": "12 O at 3.04 Å", "Be": "4 O (1 at 1.57 and 3 at 1.63 Å) [BeO₄ tetrahedron, angles 104 to 114°]", "As": "4 O (1 at 1.64 and 3 at 1.69 Å) [AsO₄ tetrahedron, angles 104 to 114°]", "O1": "1 Be at 1.57 Å and 1 As at 1.64 Å", "O2": "1 Be at 1.63 Å, 1 As at 1.69 Å and 2 Ba at 3.04 Å"}, "shortest_distances_of_other_pairs_Å": {"Ba–Be": 3.75}, "lowest_mixture_of_other_formulas": [{"formula": "BaAs2O6", "space_group": "P6_3/mcm", "share_of_atoms": 0.692, "formation_energy_eV_per_atom": -1.915, "structure_is_by_analogy": true}, {"formula": "BeO", "space_group": "P6_3mc", "share_of_atoms": 0.308, "formation_energy_eV_per_atom": -2.978, "structure_is_from": "the Materials Project"}], "energy_above_that_mixture_meV_per_atom": -22}, "notes_on_the_results": {"notes": ["Through its 12 O, Ba shares edges with 6 Ba, 6 Be and 6 As. Through its 4 O, Be shares edges with 3 Ba, and corners with 4 As. Through its 4 O, As shares edges with 3 Ba, and corners with 4 Be.", "The relaxed crystal is itself among the listed phases, one built by analogy with a form of BaBe₂P₂O₈.", "No moments survive from a start with parallel spins.", "The band gap is direct, at Γ."]}, "run_times": {"relaxation_and_ground_state": ["The learned potential PET-MAD, first guess at the structure, which DFT may not use (13 atoms): 16 s on 4 vCPUs (AMD EPYC).", "r²SCAN single point, 2 runs (13 atoms): 11 s (75 k-points, spin-polarised) and 11 s (240 k-points) on 4 vCPUs (Intel Xeon).", "r²SCAN relaxation (13 atoms, 75 k-points, 5 steps): 16 s on 4 vCPUs (Intel Xeon).", "r²SCAN single point with band energies, 2 runs (13 atoms, 75 k-points): 13 s (bands at 5 k-points) and 25 s (bands at 60 k-points) on 4 vCPUs (Intel Xeon).", "Together these used 6.1 vCPU-minutes."]}}